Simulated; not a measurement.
{"material": "P-6m2 WN(10-10) on Fm-3m Co₂FeAl(100)", "family": "joints between two conductors", "design": {"substrate": "Co2FeAl", "film": "WN", "fit": 1}, "method": "One abrupt interface between two stoichiometric slabs in vacuum, at 0 K, with the film strained to the substrate. Indices are on the axes of each space group's standard setting. Each crystal was relaxed beforehand in r²SCAN+rVV10 in VASP. The learned potential PET-MAD ranked its faces and endings, and with D3 chose the arrangement, and but for magnetic metals and some other magnets set the film's thinning and inner displacements and each slab's far face, which DFT holds as they are. r²SCAN+rVV10 in our DFT code (PAW, 480 eV, dipole correction) relaxed up to 6 Å on each side of the interface, and the same atoms of each slab alone, for up to three pairs of endings. The values are those of the pair with the highest work of separation less the cost of its two cuts, which is the potential's less what the bare slabs gain in DFT.", "check_against_measurements": {"summary": "The works were compared with published values for 30 pairs. The 6 pairs of solid elements, whose values rest on estimated surface energies, were 0.27 J/m² off (root mean square), but the 24 of a metal on a carbide, nitride or boride, mostly measured as liquid drops and then raised by 28% (the median by which the solid metals' calculated surface energies exceed their liquids' measured surface tensions), were 1.3 J/m² too high on average, and their differences hardly beat predicting none (1.15 against 1.26 J/m²). The work functions of 41 faces, nearly all of elements, were 0.31 eV off, and 0.11 eV too low on average. Works between other compounds, and the distance, are unchecked. About a fifth of the library was added after this comparison: most of its magnets, ordered alloys and semimetals, every crystal of over 24 atoms, and those with Pr, Nd or a noble gas.", "properties": {"work of separation": {"bar": "missed, with an error in a change of 1.18 J/m², against a bar of 0.45 and 1.44 for predicting no change", "least_change_taken_as_resolved": "1.45 J/m²"}, "contact potential": {"bar": "missed, with an error in a change of 0.41 eV, against a bar of 0.30 and 0.82 for predicting no change", "least_change_taken_as_resolved": "0.45 eV"}}}, "warnings": ["Nothing tests how far the two crystals would react in time, or whether this interface could be grown. Other faces, endings or oxygen contents can give very different values."], "substrate": {"formula": "Co2FeAl", "space_group": "Fm-3m", "lattice_lengths_A": [5.644, 5.644, 5.644], "face": "(100)", "cells_in_the_ending": 1, "outer_planes_before_relaxing": "Co₂, FeAl at 1.4 Å, Co₂ at 2.8 Å", "on_the_relaxed_bare_face": "each element's outermost atom lies at a depth of 0.0 Å for Co, 1.5 Å for Al and 1.5 Å for Fe", "bare_work_function_eV": 4.2}, "film": {"formula": "WN", "space_group": "P-6m2", "lattice_lengths_A": [2.845, 2.845, 2.888], "face": "(10-10)", "cells_in_the_ending": 1, "outer_planes_before_relaxing": "N, W at 0.8 Å, N at 2.5 Å", "on_the_relaxed_bare_face": "each element's outermost atom lies at a depth of 0.0 Å for N and 0.7 Å for W", "note": "The lattice lengths are the unstrained crystal's, and the bare levels the strained film's.", "bare_work_function_eV": 5.03}, "fit": "2 cells of WN(10-10) on 1 of Co₂FeAl(100), with [1-213] along [011], in 15.9 Å² and 40 atoms; the film is strained by −0.8% and −2.3% in the plane and +1.7% along its normal", "values": {"work_of_separation_J_per_m2": 3.1, "shortest_distance_across_A": 1.84, "contact_potential_eV": 0.82}, "standard_errors": {}, "definitions": {"work_of_separation_J_per_m2": "The energy to part the interface into two relaxed slabs, with the film still strained.", "shortest_distance_across_A": "The shortest distance between an atom of the substrate and one of the film.", "contact_potential_eV": "The film's work function less the substrate's, on the bare faces that join."}, "search": ["the learned potential PET-MAD, with D3's dispersion, relaxed 32 placings of 2 pairs of endings, and has a work of separation of 2.82 J/m² for this one", "Co₂FeAl ends, before relaxing and in one cell of its face, in Co₂, FeAl at 1.4 Å, Co₂ at 2.8 Å", "WN ends, before relaxing and in one cell of its face, in N, W at 0.8 Å, N at 2.5 Å", "the potential has no spin, and was given Ni in place of Co and Cr in place of Fe", "in the search, ferromagnetic Co₂FeAl kept its bulk's structure throughout"], "other_endings": ["in the same DFT with Co₂FeAl ending in FeAl, Co₂ at 1.4 Å, FeAl at 2.8 Å, which ranks 0.70 J/m² behind: contact potential +0.99 eV and work of separation 2.39 J/m², with a bare work function of 4.04 eV for Co₂FeAl and N–Al nearest across (its joined cell's furthest atom, of N, moved 0.05 Å)"], "bonding": "shortest distance across 1.84 Å (N–Co, the film's atom first); contacts within 1.17 times their covalent radii and 0.7 Å of both atoms' shortest: N–Co 12.6 per nm² at 1.84 Å", "structure": {"cell_A": [[3.991, 0.0, 0.0], [0.0, 3.991, 0.0], [0.0, 0.0, 38.4]], "symbols": "Fe Al Co Co Fe Al Co Co Fe Al Co Co Fe Al Co Co Fe Al Co Co W N W N W N W N W N W N W N W N W N W N", "substrate_atoms": 20, "positions_from_the_learned_potential_A": [[2.0, 2.0, 6.64], [0.0, 0.0, 6.64], [0.0, 2.0, 8.05], [2.0, 0.0, 8.05], [0.0, 0.0, 9.46], [2.0, 2.0, 9.46], [2.0, 0.0, 10.87], [0.0, 2.0, 10.87], [2.0, 2.0, 12.29], [0.0, 0.0, 12.29], [0.0, 2.0, 13.7], [2.0, 0.0, 13.7], [0.0, 0.0, 15.11], [2.0, 2.0, 15.11], [2.0, 0.0, 16.52], [0.0, 2.0, 16.52], [2.0, 2.0, 17.93], [0.0, 0.0, 17.93], [0.0, 2.0, 19.34], [2.0, 0.0, 19.34], [3.99, 0.01, 31.76], [3.99, 2.0, 31.02], [2.99, 3.0, 29.36], [2.99, 1.0, 28.5], [0.0, 0.01, 26.85], [3.99, 2.0, 26.0], [3.0, 3.0, 24.35], [2.99, 1.01, 23.54], [0.01, 0.0, 21.89], [0.01, 2.0, 21.19], [1.99, 2.0, 31.76], [1.99, 0.0, 31.02], [1.0, 1.0, 29.36], [1.0, 3.0, 28.5], [2.0, 2.0, 26.85], [1.99, 0.01, 26.0], [0.99, 1.0, 24.35], [1.0, 2.99, 23.54], [2.0, 2.0, 21.85], [2.0, 0.0, 21.19]], "relaxed_positions_A": [[2.0, 2.0, 6.64], [0.0, 0.0, 6.64], [0.0, 2.0, 8.05], [2.0, 0.0, 8.05], [0.0, 0.0, 9.46], [2.0, 2.0, 9.46], [2.0, 0.0, 10.87], [0.0, 2.0, 10.87], [2.0, 2.0, 12.29], [0.0, 0.0, 12.29], [0.0, 2.0, 13.7], [2.0, 0.0, 13.7], [-0.0, -0.0, 15.11], [1.99, 1.99, 15.11], [1.99, -0.0, 16.54], [-0.0, 1.99, 16.54], [1.99, 1.99, 17.94], [-0.0, -0.0, 17.93], [-0.0, 1.99, 19.34], [1.99, -0.0, 19.34], [3.99, 0.0, 31.74], [3.99, 2.0, 31.01], [3.0, 2.99, 29.34], [3.0, 1.0, 28.48], [0.0, 0.01, 26.83], [3.99, 2.0, 25.99], [3.0, 3.0, 24.32], [3.0, 1.0, 23.53], [0.01, 0.01, 21.86], [0.01, 2.0, 21.18], [2.0, 2.0, 31.74], [2.0, 0.0, 31.01], [1.0, 1.0, 29.34], [1.0, 2.99, 28.48], [2.0, 2.0, 26.83], [2.0, 0.0, 25.99], [1.0, 1.0, 24.32], [1.0, 3.0, 23.53], [2.0, 2.0, 21.85], [2.0, 0.01, 21.18]], "largest_force_eV_per_A": 0.077}, "run_times": ["structure search with the learned potential PET-MAD and D3 (40 atoms): 70 s on 16 vCPUs (AMD EPYC).", "r²SCAN+rVV10 relaxation of a slab in our DFT code, 5 runs (20 to 40 atoms): 44 to 310 s each on 16 vCPUs (AMD EPYC, Intel Xeon).", "r²SCAN+rVV10 single point of a slab in our DFT code, 5 runs (20 to 40 atoms): 15 to 316 s each on 16 vCPUs (AMD EPYC, Intel Xeon)."]}